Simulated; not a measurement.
{"formula": "LaIrAl", "space_group": "Pbcm", "property": "optical response and colour of a metal", "method": {"name": "r²SCAN", "program": "dft", "known_error": "In our tests on 21 metals, its reflectance near 633 nm missed the measured one by 4 percentage points in the median, but by 19 to 28 in copper, TiN and AuAl₂, and in an earlier test by 38 in VN."}, "notes": ["The spectrum is that of independent particles, without local fields or spin–orbit coupling. The free electrons' damping isn't calculated, but taken as 0.1 eV. The transitions between bands are smeared by 0.1 eV, and their lifetimes, which would smooth peaks and dips, are left out.", "A reflectance is a flat surface's at normal incidence, and the colour is that of its mirror reflection in daylight. They and ε are means over polarisations. The film is free-standing and has that mean ε, and the sunlight is AM1.5G. The sphere is far smaller than the wavelength, and a value for a range is a mean over photon energy.", "r²SCAN misplaces the f levels of La, so the transitions from or to them are unreliable.", "The lowest plasmon is taken as the first energy at which ε₁ rises through zero with an ε₂ under 2, or under 5 if that zero is sharp. The strongest peak of energy loss can lie far higher. Over 8 eV ε₁ often grazes zero, so the plasmon can be many eV wide, and another zero could have counted. Its energy hasn't been tested against measurement."], "values": {"unscreened_plasma_energy_of_free_electrons_eV": 3.29, "least_unscreened_plasma_energy_over_polarisations_eV": 1.7, "polarisation_of_plasmon_and_onset": "along c", "lowest_plasmon_eV": 13.84, "interband_onset_eV": null, "reflectance_percent": {"450 nm": 48, "550 nm": 56, "633 nm": 54, "650 nm": 54}, "permittivity_at_633_nm": {"ε1": 6.4, "ε2": 25}, "interband_ε2": {"0.5 eV": 35, "0.75 eV": 26, "1 eV": 20, "1.25 eV": 23, "1.5 eV": 23, "2 eV": 25, "3 eV": 15, "5 eV": 8.4}, "colour_CIELAB": {"L*": 79, "a*": -2, "b*": 6, "C*": 6}, "sunlight_absorbed_by_an_opaque_piece_percent": 47, "daylight_through_a_10_nm_film_percent": 21, "width_of_hyperbolic_range_eV": 0.0, "absorption_of_a_small_sphere_in_water_um2_per_um3": {"400 to 700 nm": 14, "700 to 1350 nm": 4.5}, "mean_interband_ε2_from_800_to_2500_nm": 24}, "structure": {"cell": {"a": 5.873, "b": 7.734, "c": 5.689}, "sites": [["La", "4d", 0.1462, 0.0911, 0.25], ["Ir", "4d", 0.3454, 0.4771, 0.25], ["Al", "4c", 0.5859, 0.25, 0]], "relaxed_in": "r²SCAN", "starting_structure": "a calculated one from the Open Quantum Materials Database"}, "ground_state": {"method": "r²SCAN", "program": "dft", "energy_above_hull_meV_per_atom": 0, "magnetic_order": "none"}, "notes_on_the_results": {"notes": ["The free electrons' plasma energy is 3.29 eV (1.7 along a, 3.6 along b and 4.1 along c). The plasmon is given for light polarised along c, where the crystal conducts best. That polarisation's ε₁ first rises through zero at 0.95 eV, but with an ε₂ of 26 that is too damped to count as a plasmon. The lowest zero that is sharp, or has little loss, is the plasmon at 13.84 eV.", "For light polarised along c, the ε₂ of the transitions between bands is already over 1 at 0.3 eV, the lowest energy that is looked at, so no onset is given. A clear window, in which it stays under 1 just above the plasmon, is looked for only where the plasmon lies under 5 eV.", "At 633 nm, depending on the polarisation, it reflects 52% along a, 57% along b and 54% along c, a contrast of 6 points by the unrounded values.", "The absorption of a small sphere of it in water has no strong, clear peak between 0.5 and 5 eV, but rises to 63 μm² per μm³ by 5 eV. The sphere's plasmon needs ε₁ near −3.5 and a small ε₂.", "From 2.03 eV to 4.36 eV, ε₁ is negative for one polarisation and positive for another, and that is the widest of several such stretches. But to count as hyperbolic it has to be larger in size than ε₂ in both, and no such range is 0.05 eV wide. Within that stretch it comes nearest at 2.50 eV, where ε is 4.2 + 17i along a, −0.26 + 14i along b and −3.9 + 16i along c."]}, "run_times": {"this_property": ["r²SCAN single point with independent-particle optics (12 atoms, 240 k-points, 120-point k-mesh for the optics, 205 bands, k·p interpolation between the k-points): 5.0 min on 4 vCPUs (Intel Xeon)."]}}